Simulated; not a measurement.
{"formula": "Sc4O", "space_group": "Cmce", "property": "electron–phonon coupling and superconductivity", "method": {"name": "An attempt at harmonic phonons and their coupling to the electrons by linear response in r²SCAN, without spin–orbit coupling, and then at the isotropic Eliashberg equations, with an assumed μ* of 0.13, the conventional value (arXiv:cond-mat/9604124), which we take at the phonons' root mean square energy", "program": "dft", "known_error": "In our tests on 39 superconductors it gave 0.3 to 5.5 times the measured transition temperature, and typically 1.3 times, on 20 its λ was typically 1.5 times the value inferred from experiment, and a few metals that hardly superconduct, or don't, got transitions of up to 12 K."}, "notes": ["The DFT code relaxed the crystal again in r²SCAN, where its volume is 0.2% larger and its cell's proportions change by 3%. Linear response gave its harmonic phonons and their coupling to the electrons, on a mesh that stands for a supercell 11 Å wide. The electrons' smearing of 0.4 eV, with which the phonons were calculated, can hide a weak charge-density wave. For the sums over the Fermi surface, the phonons and their coupling were interpolated onto a much denser mesh.", "The remaining notes are on the crystal's structure and ground state.", "r²SCAN can give a metal moments that are too large, or that the real one lacks, and can choose the wrong order."], "caution": "Some of these results are doubtful; see the notes after them.", "values": {"electron_phonon_coupling_lambda": null, "superconducting_temperature_K": null}, "structure": {"cell": {"a": 6.4, "b": 11.4, "c": 5.305}, "sites": [["Sc", "8e", 0.25, 0.0706, 0.25], ["Sc", "8f", 0, 0.1681, 0.7818], ["O", "4a", 0, 0, 0]], "relaxed_in": "r²SCAN", "starting_structure": "a calculated one from the Alexandria database"}, "ground_state": {"method": "r²SCAN", "program": "dft", "energy_above_hull_meV_per_atom": 20, "magnetic_order": "ferromagnetic", "kind_of_order_is_decided_in_this_method": false}, "notes_on_the_results": {"notes": ["No value is given. The ground state has moments, which a run in PBEsol didn't keep, and this calculation is of the crystal without them.", "The run's numbers follow all the same. They may be far off.", "Coupling: λ = 0.73, with 1.94 states per eV per atom at r²SCAN's Fermi level. The density of states is averaged over much less than 0.1 eV, and a mean over that range differs from it. The phonons that couple have a logarithmic mean of 20.0 meV and a root mean square of 23.6 meV, so λ⟨ω²⟩ = 406 meV². That product goes inversely as the mass of the atoms that move, so it weighs light atoms most, and compares the strength of scattering only between crystals of like masses. The highest phonon is 46.1 meV.", "Phonons under 20.9 meV give half of λ. By wavevector, the 47% of the zone that couples most strongly gives half. The three lowest of the 30 branches give 22%. By the atoms that move, Sc gives 0.65 and O gives 0.07.", "Transition: the isotropic Eliashberg equations give 6.4 K with an assumed repulsion of μ* = 0.13 at the phonons' root mean square energy, 8.6 K with 0.10 and 4.6 K with 0.16. McMillan's formula gives 6.9 K, and Allen and Dynes's 7.1 K.", "The anisotropic equations, which let the gap vary over the Fermi surface as it can in a clean crystal, and follow the density of states away from the Fermi level, give 7.5 K. At a quarter of that temperature, the middle 90% of the states at the Fermi level have gaps of 0.98 to 1.38 meV, a spread of 35% of their mean.", "The coupling makes the electrons 1 + λ = 1.73 times as heavy, and with that their heat capacity over the temperature is γ = 39.40 mJ/(mol K²) per formula unit. The bands alone give a plasma energy of E = 2.8 eV and a Fermi speed of v = 0.17 × 10⁶ m/s, in the mean over directions. Without defects, the London penetration depth is then ħc√(1 + λ)/E = 94 nm. Mitrović's fit gives a superconducting gap of Δ = 1 meV for the isotropic transition, and so a coherence length of ħv/(πΔ(1 + λ)) = 20.7 nm.", "With an eighth of the points on the mesh for the Fermi surface, λ comes out within 1%, and the transition 0.1 K lower. The full mesh's density of states is within 3% of the converged one. The phonons' own mesh wasn't refined. The phonons were calculated directly at none of the wavevectors that would double the primitive cell, so an instability there could be missed.", "The Fermi level lies on a narrow peak, where the density of states is 31% above its mean over about 0.2 eV either way. The smeared phonons don't feel that peak, and scattering would wash it out, so λ may be too high. Spin fluctuations are left out, and if they are strong here they would lower the transition, or remove it.", "The remaining notes are on the crystal's structure and ground state.", "The magnetic order is undecided, since the lowest states are too close to rank with confidence."]}, "run_times": {"this_property": ["r²SCAN single point, 2 runs (10 atoms): 7 s (48 k-points) and 26 s (504 k-points) on 4 vCPUs (Intel Xeon).", "r²SCAN relaxation (10 atoms, 192 k-points, 7 steps): 6 s on 16 vCPUs (AMD EPYC).", "r²SCAN DFPT electron–phonon coupling with its ground state, Boltzmann resistivity and Eliashberg equations (10 atoms, 243 k-points, 9-point q-mesh, 4,608-point fine k- and q-mesh): 46 min on 60 vCPUs (Intel Xeon).", "Together these used 46 vCPU-hours."]}}